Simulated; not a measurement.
{"material": "amorphous SiO₂/largely crystalline HfO₂ with an oxide layer of 75% La and 25% Sn", "family": "dipole layers between amorphous silica and largely crystalline hafnia", "design": {"dopant": "Sn", "codopant": "La", "share": 75}, "added_cations_1e14_per_cm2": {"La": 5.44, "Sn": 1.81}, "method": "Learned potentials made this structure. NEP89 quenched the two films, and PET-MAD relaxed them, and then, with every mass set to 25 u, melted the middle of the stack at 5000 K, held it at 3200 K for 4.5 ps, cooled it to 1400 K in 9 ps and then to 100 K, and relaxed it. r²SCAN at 500 eV (PAW, Γ point, dipole correction) then relaxed it for up to 12 steps, towards 0.12 eV/Å. Atoms tagged 0 stayed where the potentials put them, and those tagged 2 moved as one body. The undoped stacks' and crystalline oxides' values were calculated beforehand in the DFT code, with the same PAW files. A threshold shift is the vacuum step of a blank, which is the same stack with a layer of HfO₂, less this stack's.", "check_against_measurements": "This method missed its check: for six elements, differences between mean shifts were 0.32 V off, where 0.25 was allowed and predicting no change gives 0.44. That supports a large change's direction, and not its size. The other quantities are unchecked. No measured shift was compared for Sn.", "limits": "There is no silicon channel, gate metal or fixed charge, and the layer was put at the interface by hand. The potentials have no explicit long-range electrostatics. PET-MAD's energies favour large dipoles more than r²SCAN's do, so it probably exaggerates differences between layers. The slab's free faces can set its gap. The melt's height is fixed by an assumed volume for each oxide, which the added thickness mostly repeats.", "note": "This is one small glass. Its step scatters from glass to glass by 0.6 to 1.2 V, depending on the layer, so only the mean of many is a prediction. A state's shares are as the DFT code divides it among the atoms, and another division would give other shares.", "zero_of_the_shifts": "The blank only adds HfO₂ to HfO₂, which should shift nothing, yet its vacuum step lies 0.26 ± 0.05 V from that of the stack with no layer, for an unknown cause. So the zero of these shifts is unsure by about that much, and those from the blank were mostly more negative than the measured ones.", "threshold_shift_of_all_cells_V": {"mean": -0.511, "standard_error": 0.065, "cells": 123, "mean_from_the_stack_with_no_layer": -0.237}, "r2SCAN": {"vacuum_step_hafnia_less_silica_eV": -0.448, "slab_gap_eV": 3.718, "highest_filled_state_shares": {"O": 0.91, "Si": 0.0, "Hf": 0.02, "La": 0.07, "Sn": 0.0}, "lowest_empty_state_shares": {"O": 0.6, "Si": 0.07, "Hf": 0.02, "La": 0.06, "Sn": 0.25}, "threshold_shift_V": -1.247, "largest_force_left_eV_per_angstrom": 0.239, "dopants": {"La": {"effective_coordination_number": 4.88, "oxygen_bond_angstrom": 2.393, "share_of_its_oxygens_on_Si": 0.25, "share_of_its_oxygens_on_Hf": 0.55}, "Sn": {"effective_coordination_number": 5.21, "oxygen_bond_angstrom": 2.038, "share_of_its_oxygens_on_Si": 0.27, "share_of_its_oxygens_on_Hf": 0.55}}, "Si_O_Si_bridges": 45, "oxygens_on_one_Si": 6, "O_O_bonds": 0}, "structure_from_the_learned_potentials": {"cell_angstrom": [10.5, 10.5, 29.0], "elements": "O O O O O Si Si O O O O O O O Si O O Si O O O Si Si Si Si O O Si O O O Si O Si O O O O O O O Si O O O Si O Si O O Si Si O O Si O Si O O Si Si O O O Si O Si O O Si O Si O O O O Hf Hf O Hf Hf O O O O O O O O Hf O O Hf Hf O Hf O Hf Hf O O O Hf O Hf Hf O Hf O Hf O O O O Hf O Hf Hf O Hf O Hf O Hf O O O O O O O O O O O O O O O Hf Hf Hf O O La O Sn O La O O O O La Sn O O O La O O O La O La", "tags": "000100001100000111100001011101001111100100100110101111101101001110011110211212212211111222212122211111211222112122121222111211122212112221212112111111111111111111111", "positions_angstrom": [[8.595, 2.858, 5.052], [7.49, 2.323, 7.362], [4.572, 2.184, 7.646], [4.69, 5.827, 11.496], [8.938, 7.068, 8.303], [7.246, 3.088, 5.953], [4.482, 1.883, 6.057], [7.182, 4.684, 6.235], [9.252, 2.45, 14.176], [5.092, 10.346, 8.993], [0.291, 10.341, 7.716], [3.583, 8.041, 5.6], [9.866, 8.601, 6.01], [5.073, 6.066, 6.164], [10.054, 2.414, 5.654], [0.321, 6.072, 12.573], [2.354, 4.598, 11.901], [4.793, 1.451, 9.083], [3.438, 1.659, 9.985], [5.875, 2.416, 5.373], [7.478, 7.368, 6.202], [3.532, 6.531, 6.204], [8.811, 2.454, 8.284], [4.051, 7.275, 11.183], [6.568, 6.095, 6.738], [8.838, 3.745, 9.22], [2.956, 9.687, 10.418], [2.875, 0.641, 11.133], [2.935, 6.519, 7.724], [3.534, 4.611, 9.567], [10.207, 0.818, 5.316], [3.209, 9.513, 6.188], [4.656, 3.278, 11.82], [0.011, 10.381, 11.55], [0.375, 9.325, 12.695], [1.299, 0.91, 11.405], [8.951, 1.141, 9.181], [2.65, 5.409, 5.39], [6.499, 6.269, 8.36], [6.031, 1.975, 9.991], [4.184, 0.282, 5.812], [2.167, 3.931, 5.931], [1.231, 5.742, 9.79], [8.343, 9.506, 7.829], [10.048, 2.59, 7.264], [7.711, 6.827, 9.374], [7.084, 2.224, 12.547], [9.527, 10.202, 8.726], [8.542, 5.957, 10.476], [0.786, 3.398, 5.228], [3.808, 4.498, 11.167], [8.756, 2.258, 12.654], [10.046, 9.619, 10.162], [4.341, 7.766, 9.656], [1.457, 5.934, 11.459], [2.064, 4.099, 7.566], [3.908, 9.249, 9.182], [2.486, 7.216, 11.547], [1.741, 9.798, 5.592], [8.442, 4.374, 10.636], [8.673, 8.107, 7.034], [3.147, 9.31, 7.79], [4.298, 3.271, 17.933], [6.731, 9.858, 12.392], [6.688, 8.32, 11.877], [3.262, 2.797, 5.526], [2.335, 5.307, 8.636], [7.081, 8.023, 10.307], [9.247, 3.604, 11.826], [6.141, 2.83, 11.35], [9.316, 0.888, 12.034], [0.245, 10.005, 6.126], [3.964, 2.755, 23.882], [5.136, 2.796, 20.255], [7.6, 0.785, 18.043], [1.522, 2.754, 23.942], [8.991, 0.996, 19.754], [2.672, 4.503, 23.516], [9.172, 8.003, 21.928], [1.136, 9.714, 18.517], [0.083, 6.253, 22.418], [9.212, 9.758, 23.878], [5.098, 0.85, 18.34], [4.201, 5.758, 17.978], [6.064, 10.385, 15.128], [5.082, 9.742, 20.356], [9.009, 5.649, 14.965], [9.212, 2.758, 23.88], [6.77, 2.756, 23.935], [2.67, 1.003, 23.515], [6.451, 1.006, 22.117], [4.899, 6.28, 20.26], [7.918, 4.505, 23.509], [3.871, 4.365, 19.722], [1.522, 9.752, 23.941], [0.085, 2.755, 22.412], [9.174, 1.012, 21.924], [1.095, 2.696, 18.576], [3.676, 1.069, 19.769], [1.82, 9.278, 16.641], [9.968, 4.558, 18.144], [2.24, 1.028, 18.292], [2.671, 8.002, 23.518], [4.18, 4.964, 15.187], [3.143, 4.418, 16.722], [5.333, 6.256, 22.408], [6.447, 4.506, 22.118], [7.918, 8.004, 23.51], [2.036, 4.651, 18.736], [6.303, 2.587, 18.217], [3.924, 1.006, 21.93], [1.522, 3.147, 16.466], [6.771, 6.256, 23.933], [3.964, 9.758, 23.887], [8.927, 8.022, 19.79], [3.922, 8.009, 21.931], [3.743, 8.107, 19.884], [7.921, 1.006, 23.507], [1.2, 1.004, 22.126], [0.086, 9.753, 22.411], [10.327, 6.249, 20.219], [8.729, 4.533, 19.748], [2.553, 2.742, 20.094], [5.334, 2.755, 22.409], [6.156, 6.654, 16.367], [10.285, 0.949, 18.187], [10.3, 2.733, 20.211], [1.198, 4.506, 22.13], [1.524, 6.253, 23.948], [3.967, 6.256, 23.884], [10.346, 9.737, 20.229], [6.772, 9.756, 23.936], [7.817, 9.82, 20.173], [7.462, 8.158, 18.277], [9.169, 4.511, 21.925], [3.92, 4.509, 21.928], [9.212, 6.255, 23.889], [2.2, 7.59, 18.762], [1.199, 8.0, 22.129], [6.366, 9.793, 18.771], [5.333, 9.756, 22.412], [6.209, 6.483, 18.373], [3.463, 9.118, 14.462], [6.449, 8.006, 22.119], [1.361, 10.359, 14.778], [3.717, 0.66, 12.521], [0.744, 6.214, 18.305], [4.991, 8.226, 12.118], [0.229, 4.454, 14.739], [6.925, 4.598, 18.325], [7.806, 2.684, 19.718], [2.589, 9.785, 19.987], [9.732, 9.716, 15.126], [3.616, 7.652, 16.306], [5.011, 9.982, 13.544], [7.402, 7.318, 12.889], [6.836, 2.812, 16.288], [6.872, 4.195, 10.934], [6.591, 4.895, 15.206], [4.895, 8.348, 18.236], [10.215, 8.008, 18.199], [7.759, 6.317, 19.94], [8.029, 0.788, 15.688], [1.639, 5.985, 16.392], [9.403, 7.73, 13.862]]}, "structure_after_r2SCAN": {"cell_angstrom": [10.5, 10.5, 29.0], "elements": "O O O O O Si Si O O O O O O O Si O O Si O O O Si Si Si Si O O Si O O O Si O Si O O O O O O O Si O O O Si O Si O O Si Si O O Si O Si O O Si Si O O O Si O Si O O Si O Si O O O O Hf Hf O Hf Hf O O O O O O O O Hf O O Hf Hf O Hf O Hf Hf O O O Hf O Hf Hf O Hf O Hf O O O O Hf O Hf Hf O Hf O Hf O Hf O O O O O O O O O O O O O O O Hf Hf Hf O O La O Sn O La O O O O La Sn O O O La O O O La O La", "tags": "000100001100000111100001011101001111100100100110101111101101001110011110211212212211111222212122211111211222112122121222111211122212112221212112111111111111111111111", "positions_angstrom": [[8.595, 2.858, 5.052], [7.49, 2.323, 7.362], [4.572, 2.184, 7.646], [4.671, 5.753, 11.522], [8.938, 7.068, 8.303], [7.246, 3.088, 5.953], [4.482, 1.883, 6.057], [7.182, 4.684, 6.235], [9.179, 2.23, 13.901], [5.041, 10.352, 9.009], [0.291, 10.341, 7.716], [3.583, 8.041, 5.6], [9.866, 8.601, 6.01], [5.073, 6.066, 6.164], [10.054, 2.414, 5.654], [0.22, 6.172, 12.38], [2.23, 4.593, 11.792], [4.72, 1.442, 9.068], [3.329, 1.682, 9.896], [5.875, 2.416, 5.373], [7.478, 7.368, 6.202], [3.532, 6.531, 6.204], [8.811, 2.454, 8.284], [4.126, 7.244, 11.241], [6.568, 6.095, 6.738], [8.764, 3.798, 9.146], [2.9, 9.718, 10.434], [2.684, 0.713, 11.044], [2.935, 6.519, 7.724], [3.522, 4.613, 9.557], [10.207, 0.818, 5.316], [3.209, 9.513, 6.188], [4.581, 3.257, 11.802], [-0.101, 10.302, 11.475], [0.327, 9.39, 12.687], [1.084, 0.929, 11.197], [8.975, 1.15, 9.181], [2.65, 5.409, 5.39], [6.499, 6.269, 8.36], [5.965, 2.021, 9.91], [4.184, 0.282, 5.812], [2.167, 3.931, 5.931], [1.235, 5.839, 9.726], [8.343, 9.506, 7.829], [10.048, 2.59, 7.264], [7.687, 6.888, 9.364], [6.986, 2.218, 12.449], [9.527, 10.202, 8.726], [8.442, 5.988, 10.491], [0.786, 3.398, 5.228], [3.72, 4.478, 11.165], [8.634, 2.12, 12.411], [10.012, 9.499, 10.097], [4.339, 7.794, 9.724], [1.435, 6.004, 11.386], [2.064, 4.099, 7.566], [3.863, 9.254, 9.214], [2.553, 7.199, 11.618], [1.741, 9.798, 5.592], [8.35, 4.402, 10.564], [8.673, 8.107, 7.034], [3.147, 9.31, 7.79], [3.64, 3.1, 17.085], [6.195, 10.222, 11.868], [6.709, 8.682, 11.73], [3.262, 2.797, 5.526], [2.335, 5.307, 8.636], [7.054, 8.131, 10.212], [9.172, 3.514, 11.677], [6.045, 2.837, 11.272], [9.078, 0.725, 11.791], [0.245, 10.005, 6.126], [3.218, 2.537, 23.008], [4.395, 2.571, 19.39], [6.866, 0.651, 17.333], [0.776, 2.536, 23.069], [8.23, 0.805, 18.95], [1.926, 4.286, 22.643], [8.426, 7.785, 21.055], [0.411, 9.398, 17.671], [-0.663, 6.035, 21.545], [8.466, 9.541, 23.005], [4.35, 0.654, 17.421], [3.463, 5.584, 17.194], [5.816, 9.967, 14.902], [4.365, 9.536, 19.449], [8.378, 5.47, 14.342], [8.466, 2.54, 23.007], [6.024, 2.538, 23.062], [1.924, 0.786, 22.642], [5.705, 0.788, 21.244], [4.195, 6.063, 19.42], [7.172, 4.287, 22.636], [3.144, 4.152, 18.892], [0.776, 9.534, 23.068], [-0.661, 2.537, 21.539], [8.428, 0.794, 21.051], [0.351, 2.48, 17.732], [2.956, 0.815, 18.861], [1.294, 8.824, 15.928], [9.307, 4.264, 17.298], [1.492, 0.737, 17.281], [1.925, 7.784, 22.645], [3.499, 4.863, 14.411], [2.502, 4.251, 15.922], [4.587, 6.038, 21.535], [5.701, 4.288, 21.245], [7.172, 7.787, 22.637], [1.328, 4.43, 17.926], [5.597, 2.392, 17.399], [3.178, 0.788, 21.057], [0.986, 2.871, 15.647], [6.025, 6.038, 23.06], [3.218, 9.54, 23.014], [8.174, 7.816, 18.912], [3.176, 7.792, 21.058], [3.022, 7.873, 19.016], [7.175, 0.788, 22.634], [0.454, 0.787, 21.253], [-0.66, 9.535, 21.538], [9.554, 6.011, 19.348], [8.022, 4.325, 18.9], [1.823, 2.456, 19.168], [4.588, 2.537, 21.536], [5.461, 6.467, 15.574], [9.518, 0.828, 17.387], [9.571, 2.548, 19.382], [0.452, 4.288, 21.257], [0.778, 6.035, 23.075], [3.221, 6.038, 23.011], [9.599, 9.478, 19.335], [6.026, 9.538, 23.063], [7.066, 9.582, 19.279], [6.749, 7.934, 17.41], [8.423, 4.294, 21.052], [3.174, 4.292, 21.055], [8.466, 6.037, 23.016], [1.321, 7.351, 18.217], [0.453, 7.782, 21.256], [5.623, 9.581, 17.819], [4.587, 9.539, 21.539], [5.502, 6.274, 17.574], [3.126, 9.258, 14.046], [5.703, 7.789, 21.246], [1.273, 10.708, 14.669], [3.421, 0.88, 12.471], [0.037, 5.968, 17.516], [5.127, 8.086, 12.222], [-0.285, 4.386, 14.046], [6.256, 4.411, 17.416], [7.066, 2.524, 18.935], [1.871, 9.584, 19.093], [9.593, 9.908, 15.009], [3.156, 7.338, 15.296], [4.734, 10.057, 13.296], [7.79, 8.233, 12.786], [6.196, 2.568, 15.497], [6.792, 4.209, 10.908], [6.13, 4.681, 14.525], [4.163, 8.106, 17.367], [9.45, 7.72, 17.226], [7.022, 6.105, 19.11], [7.752, 0.68, 15.191], [0.939, 5.826, 15.621], [9.536, 7.808, 14.168]]}, "run_times": ["melt and quench of 2 cells with the learned potential PET-MAD, 64 runs (165 atoms): 2,073 to 5,273 s each on 4 vCPUs (AMD EPYC, Intel Xeon).", "r²SCAN relaxation, 128 runs (165 atoms): 131 to 2,076 s each on 16 vCPUs (AMD EPYC, Intel Xeon).", "HSE06 single point, 4 runs (165 atoms): 405 to 463 s each on 16 vCPUs (AMD EPYC)."]}